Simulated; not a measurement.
{"formula": "La2Se3", "space_group": "P-3m1", "property": "effective masses", "method": {"name": "r²SCAN+rVV10 without spin–orbit coupling or phonons, as the bare bands' conductivity masses, averaged over each edge's carriers at 300 K", "program": "The DFT code and BoltzTraP2 26.3.1", "known_error": "In our tests against HSE06 with spin–orbit coupling, r²SCAN's mean masses were 8% off for the electrons of 12 semiconductors and 13% off for the holes of nine, which were mostly too light."}, "notes": ["A carrier's mass is the harmonic mean over directions.", "The distance to the next band is the least at one k-point, among the states within 0.1 eV of the edge.", "The remaining notes are on the crystal's structure and ground state.", "The gap in r²SCAN+rVV10 is typically 20 to 30% too narrow, by our tests."], "caution": "Some of these results are doubtful; see the notes after them.", "values": {"electron_mass_mₑ": 0.83, "electron_masses_by_direction_mₑ": {"in the ab plane": 1.1, "along c": 0.53}, "electron_density_of_states_mass_mₑ": 2.4, "effective_density_of_conduction_states_at_300_K_per_cm3": 9.1e+19, "conduction_bottom_at": "M", "distance_to_the_next_conduction_band_eV": 0.0, "hole_mass_mₑ": 0.49, "hole_masses_by_direction_mₑ": {"in the ab plane": 0.57, "along c": 0.38}, "hole_density_of_states_mass_mₑ": 0.46, "effective_density_of_valence_states_at_300_K_per_cm3": 7.8e+18, "valence_top_at": "Γ", "distance_to_the_next_valence_band_eV": 0.6}, "structure": {"cell": {"a": 4.825, "c": 7.415}, "sites": [["La", "2d", "1/3", "2/3", 0.2368], ["Se", "1a", 0, 0, 0], ["Se", "2d", "1/3", "2/3", 0.6476]], "relaxed_in": "r²SCAN+rVV10", "starting_structure": "a calculated one from the Alexandria database"}, "ground_state": {"method": "r²SCAN+rVV10", "program": "dft", "energy_above_hull_meV_per_atom": 98, "magnetic_order": "none"}, "notes_on_the_results": {"notes": ["HSE06 puts the conduction bottom at Γ, so the electrons' masses may differ from these.", "The remaining notes are on the crystal's structure and ground state.", "The crystal lies 98 meV per atom above another structure of this formula, one built by analogy with a form of Pm₂Se₃, in space group Pnma."]}, "run_times": {"this_property": ["r²SCAN+rVV10 single point with band energies, 2 runs (5 atoms, 75 k-points): 4 s (bands at 23 k-points) and 6 s (bands at 54 k-points) on 4 vCPUs (Intel Xeon).", "r²SCAN+rVV10 single point with band energies, 4 runs (5 atoms, 75 k-points): from 3 s (bands at 277 k-points) to 13 s (bands at 320 k-points) on 16 vCPUs, summing to 24 s.", "BoltzTraP2, band interpolation and Boltzmann transport (5 atoms, 5 bands, 573 irreducible k-points): 24 s on 4 vCPUs (Intel Xeon).", "Together these used 8.7 vCPU-minutes."]}}